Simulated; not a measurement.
{"formula": "MgP6N12H4", "space_group": "Cmce", "property": "large polarons", "method": {"name": "r²SCAN, by Fröhlich's model and Feynman's solution of it, from the band masses, the Born charges and the vibrations at Γ", "program": "dft", "known_error": "In our tests on six simple semiconductors and halides, the electrons' coupling lay within 20% of the value that follows from measurements in five (listed by Devreese, arXiv:cond-mat/0004497) and was half of it in CuCl (whose measured phonon we took from memory), and holes, edges of d or f bands and compounds of Pb, Bi or Po weren't tested."}, "notes": ["Masses are in electron masses, at the polar phonons' energy from each band edge, and α is the Fröhlich coupling. The model leaves out short-range forces, which can trap a carrier whatever its α.", "Here k is in the reciprocal vectors of the cell that is given.", "The remaining notes are on the crystal's structure and ground state.", "The gap in r²SCAN is typically 20 to 30% too narrow, by our tests."], "values": {"electron_frohlich_coupling": 1.39, "electron_polaron_binding_meV": 137, "electron_polaron_mass_m_e": 0.88, "hole_frohlich_coupling": null, "hole_polaron_binding_meV": null, "hole_polaron_mass_m_e": null, "mean_longitudinal_polar_phonon_meV": 97}, "structure": {"cell": {"a": 8.441, "b": 4.838, "c": 21.483}, "sites": [["Mg", "4a", 0, 0, 0], ["P", "8f", 0, 0.0965, 0.2889], ["P", "16g", 0.1646, 0.0041, 0.413], ["N", "8f", 0, 0.0772, 0.774], ["N", "8f", 0, 0.13, 0.4377], ["N", "16g", 0.1525, 0.0212, 0.3343], ["N", "16g", 0.1844, 0.1844, 0.0658], ["H", "16g", 0.2398, 0.0154, 0.1872]], "relaxed_in": "r²SCAN", "starting_structure": "a calculated one from the Materials Project"}, "ground_state": {"method": "r²SCAN", "program": "dft", "energy_above_hull_meV_per_atom": 0, "magnetic_order": "none"}, "notes_on_the_results": {"notes": ["ε∞ is 3.81 and ε₀ is 8.18, and 1/ε∞ − 1/ε₀, as a mean over directions, is 0.140. The longitudinal polar modes that screen most lie between 38 and 163 meV. One mean stands for them only roughly.", "Electrons, at Γ: the conductivity mass is 0.67, and α uses ⟨√m⟩² = 0.65. Summed over the polar modes, α is 1.39, and with a mean phonon of 97 meV the length √(ħ/2mω) is 7.8 Å. The polaron is bound by 137 meV, and its mass is 0.88.", "Holes, at a point near k = (0, 0.63, 0): the conductivity mass is 2.9, and α uses ⟨√m⟩² = 2.1. Summed over the polar modes, α is 2.49, and with a mean phonon of 98 meV the length √(ħ/2mω) is 4.3 Å. The polaron is bound by 251 meV, and its mass is 5.3. With the band's anisotropy, the coupling adds to the polaron's mass, to first order, as α = 2.96 would in a round band. By direction and band, the masses run from about 1.1 to 8.1 or more, so one mass stands for them only roughly. So heavy a carrier, with so short a length, may really be a small polaron, which this model doesn't describe. Many carriers would lie further from the edge than the band was followed, so the conductivity mass and the polaron's mass are rough. The band is no ellipsoid, and by a rough estimate its warping could change the polaron's mass by a tenth to a fifth. None of these numbers for the holes counts as a value, since in r²SCAN another valley at Γ, or a flat stretch of the band, lies within 0.05 eV of their edge, and the model leaves that out.", "Each band within 0.12 eV of an edge is calculated out to 0.4 Å⁻¹ from it, and interpolated smoothly between the calculated directions. The conductivity mass is from the carriers' mean squared speed in those bands, by Boltzmann's weights. Their kT is set to two fifths of the phonons' energy, so that a parabolic band's current would be carried at that energy.", "For the coupling and the range of masses, a band is taken as a parabola in each direction, which understates α and the polaron's mass where it flattens further out. Where it doesn't reach the phonons' energy, the parabola is fitted where it comes nearest to that, and is rough. In the coupling, a split-off band counts by its Boltzmann factor at 300 K, or is left out if it's over 0.04 eV away and flat in some direction. A polaron's mass is the conductivity mass times the factor that Feynman's whole solution gives for the ellipsoid that best fits its band."]}, "run_times": {"this_property": ["r²SCAN DFPT Γ-point phonons, permittivity and Born charges with their ground state (46 atoms, 24 k-points, further k-points of its own for the field's response): 2.6 min on 16 vCPUs (Intel Xeon).", "r²SCAN single point with band energies, 2 runs (46 atoms, 24 k-points): 15 s (bands at 98 k-points) and 22 s (bands at 56 k-points) on 16 vCPUs.", "r²SCAN single point with band energies, 2 runs (46 atoms, 24 k-points, bands at 4 k-points): 26 to 29 s each on 4 vCPUs (Intel Xeon).", "Together these used 56 vCPU-minutes."]}}